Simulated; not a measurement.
{"formula": "C19H10BrCl3O", "space_group": "P-1", "property": "band gap", "method": {"name": "HSE06, without phonons or spin–orbit coupling, but for the values that name the coupling", "program": "dft", "known_error": ""}, "notes": ["HSE06's band edges were sought on its k-mesh, at points where the ground state's bands lie at or near their edges, and where its own levels pointed to a narrower gap. So a place that symmetry doesn't fix is usually taken from those bands, and is only rough.", "Coordinates of k are in the reciprocal axes of the conventional cell."], "structure": {"cell": {"a": 7.196, "b": 9.645, "c": 12.383, "alpha": 73.26, "beta": 91.62, "gamma": 87.51}, "sites": [["C", "2i", 0.0425, 0.0915, 0.3592], ["C", "2i", 0.0643, 0.1121, 0.7478], ["C", "2i", 0.1246, 0.9073, 0.2688], ["C", "2i", 0.1444, 0.9326, 0.6565], ["C", "2i", 0.1308, 0.7551, 0.9624], ["C", "2i", 0.1462, 0.8156, 0.0493], ["C", "2i", 0.1763, 1.0102, 0.3222], ["C", "2i", 0.2002, 0.0331, 0.7099], ["C", "2i", 0.1868, 0.5473, 0.8877], ["C", "2i", 0.1956, 0.6106, 0.9772], ["C", "2i", 0.2294, 0.7355, 0.1546], ["C", "2i", 0.2479, 0.4062, 0.903], ["C", "2i", 0.2598, 0.4554, 0.3739], ["C", "2i", 0.2715, 0.5258, 0.0851], ["C", "2i", 0.2715, 0.8128, 0.2402], ["C", "2i", 0.2888, 0.5912, 0.1738], ["C", "2i", 0.3156, 0.3225, 0.0109], ["C", "2i", 0.3282, 0.3788, 0.1004], ["C", "2i", 0.3652, 0.5041, 0.2856], ["H", "2i", 0.082, 0.1703, 0.4017], ["H", "2i", 0.106, 0.1918, 0.7886], ["H", "2i", 0.0694, 0.8176, 0.8811], ["H", "2i", 0.1029, 0.9281, 0.037], ["H", "2i", 0.1306, 0.6127, 0.8059], ["H", "2i", 0.2444, 0.3582, 0.8341], ["H", "2i", 0.3229, 1.0244, 0.3356], ["H", "2i", 0.346, 0.0515, 0.7206], ["H", "2i", 0.3828, 0.3116, 0.1821], ["H", "2i", 0.5134, 0.4751, 0.2975], ["O", "2i", 0.4279, 0.7986, 0.2851], ["Br", "2i", 0.3288, 0.827, 0.6016], ["Cl", "2i", 0.0214, 0.4883, 0.367], ["Cl", "2i", 0.3491, 0.3537, 0.5045], ["Cl", "2i", 0.3829, 0.1417, 0.0298]], "relaxed_in": "r²SCAN+rVV10", "starting_structure": "a measured one from the Crystallography Open Database"}, "values": {"band_gap_eV": 2.99, "gap_type": "indirect", "valence_top_at": "zone-boundary point k = (0.5, 0.5, 0)", "conduction_bottom_at": "zone-boundary point k = (0, 0.5, 0.5)", "least_direct_gap_eV": 3.13, "least_direct_gap_at": "near k = (−0.24, 0.39, 0.54)", "band_gap_with_spin_orbit_eV": 2.99}, "ground_state": {"method": "r²SCAN+rVV10", "program": "dft", "energy_above_hull_meV_per_atom": 242, "band_gap_eV": 2.32, "magnetic_order": "none"}, "notes_on_the_results": {"notes": ["Spin–orbit coupling doesn't change the gap in r²SCAN on this structure, and so is taken not to change HSE06's.", "The remaining notes are on the crystal's structure and ground state.", "Its volume ends 9% smaller than in the measured structure from which it began. The calculation leaves out thermal and zero-point expansion."]}, "run_times": {"this_property": ["HSE06 single point with band energies (68 atoms, 12 k-points, bands at 7 k-points): 90 s on 32 vCPUs (Intel Xeon).", "r²SCAN single point, 2 runs (68 atoms): 17 s (18 k-points) and 36 s (60 k-points) on 16 vCPUs (Intel Xeon).", "r²SCAN single point with band energies, 3 runs (68 atoms, 18 k-points): from 18 s (bands at 15 k-points) to 69 s (bands at 84 k-points) on 16 vCPUs (Intel Xeon), summing to 2.3 min.", "r²SCAN+SOC single point with band energies (68 atoms, 18 k-points, with a search for the band edges over many further k-points): 80 s on 16 vCPUs (Intel Xeon).", "Together these used 2.0 vCPU-hours.", "Of these, the runs added for a study of the band edges with spin–orbit coupling (methods run: r²SCAN, r²SCAN+SOC) used 73 vCPU-minutes.", "A calculation may also rest on runs that weren't added for it."]}}